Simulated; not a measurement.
{"formula": "Ti3GeO8", "space_group": "C222", "property": "point defect", "of": {"defect": "Cl on O's site", "site": ["O", "8l", 0.2472, 0.4593, 0.7456]}, "method": {"name": "HSE06 supercell at one k-point, with the atoms held where r²SCAN left them after a search in PBEsol, and corrected for its size", "program": "VASP 6.6.1, with our DFT code for the band gap and the permittivities, and pydefect 0.10.1 for the correction", "known_error": "Twenty donors' levels were 0.13 eV from measured ones on average, but the eight deeper than 0.1 eV were 0.3 off and the worst 1.2."}, "notes": ["Charges from +1 to −1 were calculated, in a supercell of 72 atoms whose images lie 9.6 Å apart. There, at one mean-value k-point, away from Γ, VASP relaxed twelve defect structures with PBEsol, and then, with r²SCAN, the best at each charge that the defect held. A relaxation stops, often at its first step in the second functional, once it is predicted to gain under 4 meV more in the first or 8 meV in the second, and that gain is counted. One that runs out of steps may have up to 50 meV left. The size correction (after Kumagai and Oba) uses a static permittivity of 21 to 34 by axis. Of three sites it is on the one that is lowest at a charge of +1, by 0.22 and 0.29 eV in PBEsol. Its other charges were started only there, and on another site its levels may differ.", "Only the nearest neighbours are listed, so longer bonds may be left out.", "In such a compound of Ti, HSE06's gap may be too wide as well as too narrow, and the levels' depths err with it.", "The remaining notes are on the crystal's structure and ground state.", "The gap in r²SCAN is typically 20 to 30% too narrow, by our tests."], "caution": "Some of these results are doubtful; see the notes after them.", "values": {"host_band_gap_eV": 3.96, "stable_charges": [1, 0], "further_charges_may_be_stable": true, "transition_levels": [{"charges": "+1/0", "above_valence_band_eV": 3.66, "below_conduction_band_eV": 0.31}]}, "structure": {"cell": {"a": 5.296, "b": 9.565, "c": 5.297}, "sites": [["Ti", "2a", 0, 0, 0], ["Ti", "4k", 0.25, 0.25, 0.7498], ["Ge", "2c", 0.5, 0, 0.5], ["O", "4g", 0, 0.2047, 0], ["O", "4h", 0, 0.301, 0.5], ["O", "8l", 0.2472, 0.4593, 0.7456]], "relaxed_in": "r²SCAN", "starting_structure": "a calculated one from the Alexandria database"}, "ground_state": {"method": "r²SCAN", "program": "our DFT code", "energy_above_hull_meV_per_atom": 30, "magnetic_order": "none"}, "notes_on_the_results": {"notes": ["VASP then ran HSE06 on two of the defect's structures and on the perfect cell, with the atoms held. Those are the states that were stable in r²SCAN or might become so, and the hybrid hasn't tested any other charge. The valence-band top is the perfect cell's highest level, moved by r²SCAN's step from its k-point to the true top, and the gap of 4.0 eV is HSE06's by our DFT code.", "As the Fermi level rises through the gap, the defect's charge goes from +1 to 0. (+1/0) lies 3.66 eV above the valence-band top and 0.31 eV below the conduction-band bottom. No negative state was found to be stable in the gap (but no starting structure put a second electron into the first one's distortion).", "Counting from the valence-band top, the study from r²SCAN's energies, in the same gap, has (+1/0) at 3.67 eV. That study's energy at a charge of 0 isn't plain r²SCAN's, whose self-interaction tends to spread a carrier. The trapped electron's energy is taken from its orbital, as calculated in the same structure without that carrier.", "At a charge of +1, it has 1 Ge at 2.23 Å, 2 Ti at 2.33 to 2.48 Å and 4 O at 2.59 to 2.71 Å, where O had 1 Ge at 1.89 Å, 2 Ti at 1.94 to 2.00 Å and 4 O at 2.39 to 2.79 Å, and lies 0.7 Å off the site. At a charge of 0, with one unpaired electron and 79% of the atoms' spin on one Ti, it has 1 Ge at 2.22 Å, 2 Ti at 2.33 to 2.51 Å and 3 O at 2.59 to 2.67 Å, where O had 1 Ge at 1.89 Å, 2 Ti at 1.94 to 2.00 Å and 3 O at 2.39 to 2.79 Å, and lies 0.7 Å off the site.", "At a charge of −1 the extra electrons spread widely from each of the search's usual starting structures that settled in PBEsol, whose conduction band lies too low. So four distorted starting structures were relaxed again at a k-point where that band lies 0.20 eV higher. None gave a settled structure with those electrons localised in the gap. A DX centre isn't ruled out."]}, "run_times": {"this_property": ["Our DFT code, r²SCAN single point (12 atoms, 72 k-points): 13 s on 4 vCPUs (Intel Xeon Platinum 8259CL).", "Our DFT code, HSE06 single point with band energies (12 atoms, 90 k-points, bands at 4 k-points): 68 s on 16 vCPUs (AMD EPYC).", "Our DFT code, r²SCAN single point with band energies (12 atoms, 162 k-points, bands at 4 k-points): 10 s on 4 vCPUs (AMD EPYC 9R45).", "Our DFT code, r²SCAN DFPT Γ-point phonons, permittivity and Born charges with their ground state (12 atoms, 5×5×5 k-mesh, further k-points of its own for the field's response): 3.0 min on 4 vCPUs (Intel Xeon Platinum 8488C).", "pydefect, finite-size charge corrections, 18 runs: 2 to 4 s each on 4 vCPUs, summing to 46 s.", "Its runs, timed or not, include those on the perfect crystal, and the semilocal search for the defect's structures."]}}